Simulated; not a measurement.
{"film": "amorphous In–Ga–Zn oxide (In:Ga:Zn = 5:1:6)", "defect": "one added H", "series": "Added H atoms in amorphous In–Ga–Zn oxide (In:Ga:Zn = 5:1:6), from site to site", "method": "Plane-wave PAW DFT in our DFT code, at the one k-point (¼, ¼, ¼) and at the film's own fixed lattice. r²SCAN found the structures, with the middle of a smooth cutoff at 330 eV in the searches and then at 540 eV. HSE06, DD-PBE0 and HISS are single points at those structures, at 510 eV. DD-PBE0 has 1/ε∞ = 0.256 of exact exchange, by the film's calculated ε∞, and HISS is a double range-separated hybrid. An even number of electrons was relaxed without spin, and then tested for a lower magnetic state in r²SCAN, but in the hybrids only at saddles with a narrow gap. \"HSE06, relaxed\" is no single point, but has each structure converged again in HSE06. At each charge DFT relaxed starting structures about the site, and for a full shell that stayed there a learned potential proposed more. The lowest form at the site was taken, which needn't be the lowest in the cell. Where hops were searched, it then settled, step by step, into any lower minimum that it reaches with its electrons kept, either over less than 0.2 eV or, if that minimum is no hop away, by a way no higher than its lowest hop. Values are for the settled form unless they say otherwise. H was searched throughout one sphere, of radius 3.5 Å about an O, so its forms lie at different places. At +1 it's a hydroxyl. At −1 it was searched as H⁻ on metal, and separately as a hydroxyl beside two electrons that metals trap within 4.2 Å of the H, and a level takes the lower of those in each method unless it says otherwise. That second search mostly began by drawing two metals together as the O between them made way. It had no learned potential, hops or settling, so how fast its form arises is unknown, and charge 0 wasn't started from it. A formation energy has the Fermi level at the conduction edge, counts O from ½O₂ and H from ½H₂ at rest, and has Kumagai and Oba's correction for a charge's images. A level (q/q′) is the Fermi level at which those charges tie. Levels are counted from the same method's conduction edge in the perfect cell, with its atoms at rest, so a negative one is in the gap and a positive one in the band. That edge is at Γ, from a 2×2×2 mesh. Electrons that spread over more than a quarter of the atoms are the band's, and give no value. Atoms' shares and charges, lengths and harmonic wavenumbers are r²SCAN's. A free energy adds the ideal gas and three modes for each atom that comes or goes, and no other change in the film's vibrations or edges. To see whether the glass itself had relaxed, each full shell's form was undone, with any missing O put back in the best of up to 25 holes. A form one hop away wasn't, and may include such a gain. It's the end of one of the lowest few hops, and others may end lower. In, Ga and Zn count as bonded to O within 2.65, 2.35 and 2.5 Å, and to H within 2.45, 2.2 and 2.25. A bond to O is broken or made if it passes that by 0.15 Å on both sides. Coordinates are in Å from the O, the vacant site, the H or the middle of two H.", "film's_making": "The film is modelled by 7 cubic, periodic and stoichiometric cells of 162 atoms, with no surface and no hydrogen of their own. A learned potential cooled each from a melt, at 10 K/ps from 1,900 to 700 K, at no pressure. 1 more of this film's cells was dropped for beginning to crystallise. r²SCAN relaxed the cells to zero pressure, though a cube keeps a shear stress of about 1 GPa, and aged them: it put a vacancy (neutral, and +2) or a proton at each O, or a hydride beside each metal atom, relaxed, undid that and relaxed again, and kept any form that was over 0.04 eV lower with no O–O or metal–metal bond. A wider search can still find lower ones. A sputtered or ALD film isn't made so, and its structure may differ.", "known_errors": "At 34 sites r²SCAN's search was repeated with twice the effort and another seed. Of their 60 forms, 49 kept their energy within 0.05 eV. Seven came out lower, by up to 0.4 eV (about 30% of r²SCAN's gap), and four higher, by up to 0.75. Forms in five compositions were relaxed again in cells eight times as large, in r²SCAN at the lower cutoff and with no new search. Some bare vacancies then gave their electrons to the band, and fell by 0.4 to 1.5 eV (30% of r²SCAN's gap or more), so the small cell can hold forms that a film wouldn't. They were all three neutral ones whose filled level lay within 0.3 eV of the conduction edge, three of 13 from there to 0.7, and seven of nine at +1 within 0.6, but none of 13 deeper forms. With electrons kept at the defect, 39 levels moved by 0.05 eV (root mean square; 4% of that gap), and 81 formation energies by 0.06, but 20 others, in which more than five atoms move over 0.5 Å, by 0.18 (15%). At the same structures, 16 r²SCAN levels differed in VASP by 0.04 eV, and 40 formation energies by 0.07 (root mean squares; 3 and 5% of the gap). From each method's conduction edge, 29 levels lay on average 0.57 eV higher in r²SCAN than in the RPA with G₀W₀'s edge, and 0.40 higher in HSE06 (19 and 14% of G₀W₀'s gap). DD-PBE0's and HISS's differed from the RPA's by 2 and 5% of it (root mean squares), though their gaps are 17% wider. Those tests were made before the hydroxyl was searched at −1. With about twice the starts its energy stayed within 0.05 eV at 17 of 24 sites, fell at six, by up to 0.3 eV (about 25% of r²SCAN's gap), and rose at one, by 0.4. A site then also starts from the whole cell's other minima, which lowered about one in eight, by a median of 0.3 eV and up to 1.2. Others may be missed by as much. In cells eight times as large, 20 forms with two electrons trapped beside one H were relaxed again too. Five of the nine whose filled level lay over r²SCAN's conduction edge or within 0.3 eV of it gave them to the band, but none of 11 deeper ones. With their electrons kept, their levels moved by 0.05 eV (root mean square; 3% of r²SCAN's gap). With the hydroxyl, 13 r²SCAN levels differed in VASP by 0.02 eV (2% of the gap), and 11 lay on average 0.57 eV over the RPA's, HSE06's 0.36 over, DD-PBE0's 0.04 under and HISS's 0.06 over (19, 12, 1 and 2% of G₀W₀'s gap). The correction for images puts its whole charge at the H, which by a model of two point charges lowers its level by about 0.02 eV.", "lab_check": "We found no measured thermodynamic level or formation energy of this defect in an amorphous film, so those and their trends with composition are unchecked. r²SCAN and HSE06 make H a shallow donor in crystalline ZnO, In₂O₃ and β-Ga₂O₃, as H or muonium is observed to be, while DD-PBE0 and HISS put its (+1/−1) level 0.3 eV under β-Ga₂O₃'s conduction edge. In dense amorphous InGaZnO₄ each method makes the lowest H⁺ stabler than the lowest H⁻ up to the conduction edge, in all eight cells, and in HSE06 no neutral atom was stable at any of 58 sites, as measured carriers and muons imply. A hydroxyl beside two trapped electrons, which was searched after that check, is stabler than the cell's lowest H⁺ at the edge in one of them in DD-PBE0 and HISS, and in none in r²SCAN or HSE06. With no bar set, H⁻'s filled level there (at the 50 or so sites where it stood out from the valence band) was on average 27% shallower in HSE06 than a measured state that grows with H but may be OH's, and 3 to 6% deeper in HISS and DD-PBE0. Five of hydrogen's harmonic wavenumbers in crystalline ZnO and In₂O₃ were 5.3% from measured ones in r²SCAN (root mean square, with the stretches' anharmonicity taken out), which just misses our bar of 5%. HSE06's gap of amorphous InGaZnO₄ is 21% under measured ones, and DD-PBE0's and HISS's are 8 to 9% over.", "cell": {"atoms": "In30 Ga6 Zn36 O90", "side_Å": 12.78, "film's_density_g/cm³": 6.14}, "site": "cell 3, site 131, an O that was chosen at random, apart from its cell's others", "cell's_gap_eV": {"r²SCAN": 0.97, "HSE06": 2.08, "DD-PBE0": 2.82, "HISS": 2.95, "HSE06, relaxed": 2.13}, "calculated_static_permittivity_in_the_correction": 13.6, "charges": [{"charge": "+1", "starting_structures": "58, of which 16 went to another place or bonding", "hydrogen_is": "a hydroxyl", "hydrogen": [{"nearest_O_Å": 0.973, "next_O_Å": 2.27, "between_those_O_Å": 3.22, "nearest_O's_metals": "Zn at 2.10 Å (4 O), In at 2.25 Å (6 O), In at 2.32 Å (6 O)", "Bader_charge_e": 0.56}], "from_the_chosen_site_Å": 2.74, "film's_change": {"furthest_move": "Zn by 0.56 Å", "move_over_0.5_Å": "1 Zn", "bonds_broken": "1 Zn–O"}, "atoms_within_3.5_Å_xyz": "H 0.00 0.00 0.00; O 0.92 -0.14 -0.28; Zn -0.72 -1.12 1.83; O -1.97 0.29 1.09; O -1.44 0.93 -1.56; Zn 1.64 1.82 -0.08; In 0.48 0.28 -2.44; In 0.99 -2.42 -0.71; O 0.26 2.44 1.19; O -0.37 -2.71 0.83; O -0.18 -1.71 -2.33; O 0.78 -0.23 2.78; In -1.72 2.33 0.28; Zn 2.46 -0.74 1.79; In -3.11 -0.05 -0.73; O 1.18 2.40 -1.87; O 3.19 1.08 0.89", "H's_wavenumbers_cm⁻¹": [3602, 943, 761], "formation_energy_eV": {"r²SCAN": -0.98, "HSE06": -0.81, "DD-PBE0": -0.49, "HISS": -0.52, "HSE06, relaxed": -0.77}, "of_which_the_images'_correction_in_r²SCAN_eV": 0.1, "to_add_for_a_free_energy_eV": {"for its H, against 0.05 bar of H₂": {"100 °C": 0.45, "250 °C": 0.57}}}, {"charge": "0", "searched_without": "any start from the hydroxyl beside trapped electrons, which with one electron may be a form too, and the lowest", "starting_structures": "2, of which 1 trapped their charge elsewhere in the film and 1 gave electrons to the conduction band", "no_form": "r²SCAN found none here, and the hybrids weren't tried."}, {"charge": "−1", "searched_as": "H⁻ on metal", "starting_structures": "45, of which 10 went to another place or bonding and 13 gave electrons to the conduction band", "hydrogen_is": "H on metal", "hydrogen": [{"nearest_O_Å": 2.546, "its_metals": "Zn at 1.75 Å (3 O), Zn at 1.80 Å (4 O)", "Bader_charge_e": -0.46}], "from_the_chosen_site_Å": 3.78, "film's_change": {"furthest_move": "O by 0.51 Å", "move_over_0.5_Å": "1 O"}, "atoms_within_3.5_Å_xyz": "H 0.00 0.00 0.00; Zn -0.14 1.36 1.08; Zn 1.65 0.09 -0.73; O 1.84 1.68 0.52; Zn -1.90 -1.96 0.33; O 0.73 -0.05 -2.65; O -2.47 1.41 0.02; O -0.95 0.47 2.65; O -0.30 -2.61 1.32; O 2.36 -1.77 -0.27; O -2.37 -1.23 -1.47; Zn -0.80 -1.24 -2.67; Zn -0.25 1.67 -2.67; Zn -0.23 -1.31 2.89; Ga 1.34 -3.09 0.59; O -0.35 3.14 -1.44", "H's_wavenumbers_cm⁻¹": [1153, 1066, 583], "highest_filled_Kohn–Sham_level_with_over_8%_on_H,_where_near_or_over_the_valence_edge_eV": {"r²SCAN": -0.67, "HSE06": -1.6, "DD-PBE0": -2.34, "HISS": -2.35, "HSE06, relaxed": -1.66}, "formation_energy_eV": {"r²SCAN": 1.27, "HSE06": 1.23, "DD-PBE0": 0.9, "HISS": 0.96, "HSE06, relaxed": 1.21}, "of_which_the_images'_correction_in_r²SCAN_eV": 0.09, "a_lower_form_one_hop_away": {"hop": "H moves among the metals", "barrier_in_r²SCAN_eV": 0.37, "formation_energy_eV": {"r²SCAN": 0.87, "HSE06": 0.92, "DD-PBE0": 0.59, "HISS": 0.63, "HSE06, relaxed": 0.89}}, "to_add_for_a_free_energy_eV": {"for its H, against 0.05 bar of H₂": {"100 °C": 0.29, "250 °C": 0.41}}}, {"charge": "−1", "searched_as": "a hydroxyl beside two trapped electrons", "starting_structures": "97, of which 54 gave electrons to the conduction band, 9 trapped their charge elsewhere in the film and 7 went to another place or bonding", "hydrogen_is": "a hydroxyl", "hydrogen": [{"nearest_O_Å": 0.978, "next_O_Å": 1.87, "between_those_O_Å": 2.75, "nearest_O's_metals": "Zn at 2.08 Å (4 O), Zn at 2.13 Å (5 O), Zn at 2.16 Å (5 O)", "Bader_charge_e": 0.58}], "trapped_electrons": {"of_the_highest_filled_level": "Zn with 3 O has 15% (and gains 0.43 e), Zn with 3 O has 13% (and gains 0.41 e), Zn with 3 O has 12% (and gains 0.33 e)", "closest_of_those_metals": "Zn–Zn at 2.39 Å, against 2.82 in the perfect film"}, "from_the_chosen_site_Å": 3.28, "film's_change": {"furthest_move": "O by 2.85 Å", "move_over_0.5_Å": "3 O", "bonds_broken": "1 Ga–O and 3 Zn–O", "bonds_made": "1 Ga–O and 3 Zn–O"}, "atoms_within_3.5_Å_xyz": "H 0.00 0.00 0.00; O 0.74 -0.52 0.38; O -1.53 1.03 0.29; Zn 1.10 1.01 1.74; Zn -0.61 -2.17 0.70; O -1.37 -1.61 -1.19; Zn 2.70 -0.33 -0.45; Zn 0.81 1.28 -2.36; In -2.32 0.43 -1.55; Zn 0.25 -1.61 -2.34; Zn -0.80 2.81 0.34; O 1.80 -0.44 -2.33; O 0.72 2.72 -1.09; O -2.09 -1.49 1.88; O 2.87 1.20 0.86; O 0.43 -0.03 3.22; In -2.31 0.71 2.19; O 0.24 2.74 1.92; O -0.99 1.14 -3.00", "H's_wavenumbers_cm⁻¹": [3469, 979, 756], "trapped_electrons'_Kohn–Sham_level_eV": {"r²SCAN": -0.25, "HSE06": -0.9, "DD-PBE0": -1.61, "HISS": -1.45, "HSE06, relaxed": -0.92}, "formation_energy_eV": {"r²SCAN": 0.58, "HSE06": 0.51, "DD-PBE0": 0.19, "HISS": 0.42, "HSE06, relaxed": 0.49}, "of_which_the_images'_correction_in_r²SCAN_eV": 0.07, "to_add_for_a_free_energy_eV": {"for its H, against 0.05 bar of H₂": {"100 °C": 0.44}}, "relaxed_at_+1,_in_r²SCAN_at_the_lower_cutoff": {"over_the_form_given_at_+1_eV": 0.91, "film's_furthest_atom_from_its_first_place_Å": 2.63}}], "level_(+1/−1)_from_the_conduction_edge_eV": {"r²SCAN": 0.78, "HSE06": 0.66, "DD-PBE0": 0.34, "HISS": 0.47, "HSE06, relaxed": 0.63}, "that_level_with_each_form_at_−1_eV": {"searched as H⁻ on metal": {"r²SCAN": 1.13, "HSE06": 1.02, "DD-PBE0": 0.7, "HISS": 0.74, "HSE06, relaxed": 0.99}, "searched as a hydroxyl beside two trapped electrons": {"r²SCAN": 0.78, "HSE06": 0.66, "DD-PBE0": 0.34, "HISS": 0.47, "HSE06, relaxed": 0.63}}, "that_level_with_the_lower_forms_one_hop_away_eV": {"r²SCAN": 0.78, "HSE06": 0.66, "DD-PBE0": 0.34, "HISS": 0.47, "HSE06, relaxed": 0.63}, "stable_charge_at_the_conduction_edge,_before_any_hop": {"r²SCAN": "+1", "HSE06": "+1", "DD-PBE0": "+1", "HISS": "+1", "HSE06, relaxed": "+1"}, "those_methods_agree_on_it": true, "notes": ["In the first form at −1, it settled outside the places or the bonding that were searched, and the values are for where it went.", "In the second form at −1, in r²SCAN, the highest filled level lies over the conduction edge or within 0.3 eV of it, so in a larger cell the band may take its electrons.", "In the second form at −1, the film doesn't go back once the defect is undone, but in r²SCAN stays 1.39 eV over where it began."], "note_on_the_runs": "A run of rough relaxations has up to four, with the time of all and the steps of the longest.", "run_times": ["rough r²SCAN relaxations of a search, in our DFT code, 33 runs (162 to 163 atoms): 49 to 555 s each on 8 vCPUs (AMD EPYC).", "relaxations with a learned potential, and not DFT, 2 runs (163 atoms): 8 s each on one shared H100.", "r²SCAN relaxation and single point, in our DFT code, 4 runs (162 to 163 atoms): 263 to 560 s each on 8 vCPUs (AMD EPYC, Intel Xeon).", "single points in HSE06, DD-PBE0, HISS, with the search for lower states, in our DFT code, 3 runs (162 to 163 atoms): 36 to 47 s each on one H200.", "HSE06 relaxation and single point, in our DFT code, 3 runs (162 to 163 atoms): 20 to 24 s each on one H200.", "r²SCAN force constants by finite differences, in our DFT code, 3 runs (163 atoms): 216 to 1,094 s each on 8 vCPUs (AMD EPYC, Intel Xeon).", "the molecule H₂ in each method, in our DFT code (2 atoms): 73 s on one H200.", "rough r²SCAN relaxations of a search, in our DFT code, 27 runs (162 to 163 atoms): 159 to 2,016 s each on 4 vCPUs (AMD EPYC, Intel Xeon).", "single points in HSE06, DD-PBE0, HISS, with the search for lower states, in our DFT code (163 atoms): 1,006 s on 16 vCPUs (Intel Xeon).", "HSE06 relaxation and single point, in our DFT code (163 atoms): 395 s on 16 vCPUs (AMD EPYC).", "r²SCAN relaxation and single point, in our DFT code (162 atoms): 16 s on one H200.", "single points in r²SCAN, HSE06, DD-PBE0, HISS, with the search for lower states, in our DFT code (162 atoms): 139 s on one H200.", "single points in HSE06, with the search for lower states, in our DFT code (162 atoms): 37 s on one H200."]}